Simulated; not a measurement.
{"formula": "Cr3Rh3Ir2", "space_group": "Immm", "property": "magnetic ground state among collinear orders", "method": {"name": "r²SCAN", "program": "dft", "known_error": "On metals of V to Ni other than oxides and halides in our tests, it told rightly whether a magnet has a net moment or is an antiferromagnet in 82 of 96, made strong magnets' net moments 14% too large on average, and gave moments to 13 of 22 that have no magnetic order. Its competing phases and elements may have used any of our builds. Put on one zero, their energies agreed within 0.13 meV per atom in nine of ten, but about one magnetic run in fifty ended in another state."}, "notes": ["The moments are spins alone, and a site's is that within a sphere whose radius is about 0.4 of its atom's shortest bond.", "A label such as Cr1 counts that element's sites, in the structure's order.", "The values with spin–orbit coupling rest on a further run, with no atom moved and the spins started along c. All the others leave it out.", "The polarisation is averaged over about 0.1 eV.", "Moments that are too large can reverse the polarisation's sign, as they do in iron.", "r²SCAN puts the magnetic metals Cr, Fe and Co too low in energy beside many of their compounds, so one that has been made can seem unstable, most of all where that element is among its competing phases.", "In our tests r²SCAN made most magnetic metals' net moments too large, a few by over half. A weak moment can be several times too large, and even a large one may not be real.", "r²SCAN's large moments on Cr made several metals' volumes over 5% too large in our tests."], "caution": "Some of these results are doubtful; see the notes after them.", "structure": {"cell": {"a": 3.759, "b": 3.819, "c": 15.276}, "sites": [["Cr", "2a", 0, 0, 0], ["Cr", "4j", 0.5, 0, 0.3732], ["Rh", "2c", 0.5, 0.5, 0], ["Rh", "4j", 0.5, 0, 0.125], ["Ir", "4i", 0, 0, 0.2515]], "relaxed_in": "r²SCAN", "starting_structure": "a calculated one from the Alexandria database"}, "values": {"magnetic_order": "ferrimagnetic", "kind_of_order_is_decided_in_this_method": true, "net_moment_μB_per_formula_unit": 1.95, "magnetisation_T": 0.21, "site_moments_μB": {"Cr1": -2.8, "Cr2": 2.74, "Rh2": -0.08, "Ir": -0.4}, "spin_polarisation_at_fermi_level_percent": 10, "with_spin_orbit": {"sizes_of_spin_moments_μB": {"Cr": 2.75, "Ir": 0.4}, "net_spin_moment_μB_per_formula_unit": 1.86}, "without_it_on_the_same_k_points": {"sizes_of_spin_moments_μB": {"Cr": 2.75, "Ir": 0.42}, "net_spin_moment_μB_per_formula_unit": 1.87}, "list_of_orders": [{"order": "the ground state's order (spins opposed in all of the Cr1–Cr2 pairs at 2.80 Å, none of the Cr1–Cr1 pairs at 3.71 Å, none of the Cr2–Cr2 pairs at 4.06 Å and none at 4.52 Å)", "energy_meV_per_magnetic_atom": -153}, {"order": "spins opposed in all of the Cr1–Cr2 pairs at 2.80 Å, none of the Cr1–Cr1 pairs at 3.71 Å, none of the Cr2–Cr2 pairs at 4.06 Å and all at 4.52 Å", "energy_meV_per_magnetic_atom": -145}, {"order": "spins opposed in half of the Cr1–Cr2 pairs at 2.80 Å, all of the Cr1–Cr1 pairs at 3.71 Å, all of the Cr2–Cr2 pairs at 4.06 Å and half at 4.52 Å", "energy_meV_per_magnetic_atom": -103}, {"order": "parallel spins", "energy_meV_per_magnetic_atom": 0}]}, "ground_state": {"method": "r²SCAN", "program": "dft", "energy_above_hull_meV_per_atom": 46}, "notes_on_the_results": {"notes": ["By their coarse meshes of k-points, the list's energies can be several meV off.", "Spins are opposed in all of the Cr1–Cr2 pairs at 2.72 Å and in none of the Cr1–Cr1 pairs at 3.76 Å.", "This is the lowest state found from 13 collinear starts. The list's distances and energies, per Cr, are from rougher runs with fewer k-points, on the structure relaxed from parallel spins. With the two compared states relaxed and with the full k-points, this state lies 172 meV per Cr below parallel spins. The list leaves out further states, from −82 up."]}}